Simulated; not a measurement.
{"formula": "CsSnSbS3", "space_group": "P2_1/m", "property": "orbital make-up of the electronic states", "method": {"name": "r²SCAN+rVV10, with Löwdin's projections of the states", "program": "our DFT code", "known_error": "In our tests on 61 crystals, our DFT code and VASP agreed within 0.05 eV on a centre and 1 point on a share nine times in ten, but another choice of orbitals often changes a share by 10 to 60% of itself, and typically moves a centre by 0.1 eV, or by 0.3 for an early metal's d and 0.7 for a metal's p."}, "notes": ["Our DFT code projects the states on free atoms' orbitals, made orthogonal by Löwdin's method, and our own script averages over energy, so counts and shares are approximate.", "A shell's centre is the mean energy of the middle 80% of its filled states, over all its element's atoms, and its marks are the means around their 10% and 90% points. Its count includes its share of the bonds, so a formally empty shell has one too.", "Energies are from the valence-band top, and states are counted down to −17 eV. A shell may have gaps between its marks, so its centre is a mean and needn't be a level. Weight in a distant band can pull a mark far out, and the centre too.", "The shares of the highest filled and the lowest empty state are means over any states that are degenerate with them. Those within 0.3 eV can differ, since a flatter band nearby can outweigh that state.", "The rest of the states lies in shells that aren't named, such as most elements' outer s, or in no orbital, as between the atoms. Most metals' empty p shells aren't projected on, so their neighbours' counts and shares take in part of that weight.", "The empty d shell of Cs isn't projected on, so the other atoms' shares take in part of that weight.", "These states are calculated without spin–orbit coupling, which would split Cs 5p, Sb 5p and Sn 5p.", "The remaining notes are on the crystal's structure and ground state.", "The gap in r²SCAN+rVV10 is typically 20 to 30% too narrow, by our tests."], "caution": "The crystal's structure or ground state is in some doubt; see the notes after the results.", "values": {"filled_shells": {"Cs 5p": {"electrons_per_atom": 6.0, "centre_eV": -8.21, "lower_mark_eV": -8.7, "upper_mark_eV": -7.7}, "Sn 5s": {"electrons_per_atom": 1.8, "centre_eV": -4.92, "lower_mark_eV": -8.7, "upper_mark_eV": -0.2}, "Sn 5p": {"electrons_per_atom": 1.7, "centre_eV": null, "lower_mark_eV": null, "upper_mark_eV": -0.7}, "Sb 5s": {"electrons_per_atom": 1.8, "centre_eV": -8.39, "lower_mark_eV": -13.5, "upper_mark_eV": -1.3}, "Sb 5p": {"electrons_per_atom": 2.5, "centre_eV": null, "lower_mark_eV": null, "upper_mark_eV": -1.4}, "S 3p": {"electrons_per_atom": 4.7, "centre_eV": -2.31, "lower_mark_eV": -5.5, "upper_mark_eV": -0.5}}, "shares_within_0.3_eV_of_the_valence_band_top_percent": {"S 3p": 62, "Sn 5s": 17, "Sn 5p": 8, "Sb 5p": 5, "Sb 5s": 3, "the rest": 4}, "shares_within_0.3_eV_of_the_conduction_band_bottom_percent": {"Sb 5p": 51, "S 3p": 15, "Sn 5p": 12, "Sb 5s": 1, "Sn 5s": 1, "the rest": 20}, "shares_of_the_highest_filled_state_percent": {"S 3p": 70, "Sn 5s": 14, "Sb 5s": 7, "Sb 5p": 5, "Sn 5p": 2, "the rest": 3}, "shares_of_the_lowest_empty_state_percent": {"Sb 5p": 52, "Sn 5p": 12, "S 3p": 12, "Sb 5s": 2, "the rest": 21}}, "structure": {"cell": {"a": 7.121, "b": 4.038, "c": 12.172, "beta": 82.99}, "sites": [["Cs", "2e", 0.1923, 0.25, 0.1495], ["Sn", "2e", 0.7526, 0.25, 0.483], ["Sb", "2e", 0.3776, 0.25, 0.7844], ["S", "2e", 0.1152, 0.25, 0.678], ["S", "2e", 0.4547, 0.25, 0.3838], ["S", "2e", 0.7325, 0.25, 1.0871]], "relaxed_in": "r²SCAN+rVV10", "starting_structure": "a calculated one from the Alexandria database"}, "ground_state": {"method": "r²SCAN+rVV10", "program": "our DFT code", "energy_above_hull_meV_per_atom": 40, "magnetic_order": "none"}, "notes_on_the_results": {"notes": ["Part of Sn 5p lies far down, among the s bands, which pull its lower mark down to −12.5 eV, and can pull its centre too, which comes out at −3.75 eV, so neither is given as a value.", "Part of Sb 5p lies far down, among the s bands, which pull its lower mark down to −11.9 eV, and can pull its centre too, which comes out at −4.28 eV, so neither is given as a value.", "The highest energy at which Cs 5p holds most of the states is −7.80 eV, with no empty range between that and the next filled states.", "The remaining notes are on the crystal's structure and ground state.", "The crystal's relaxation moved far from the starting structure.", "The crystal's strongest bonds, judged by their lengths, formed layers before its relaxation, and now form a three-dimensional network."]}, "run_times": {"this_property": ["Our DFT code, r²SCAN+rVV10 single point with density of states (12 atoms, 72 k-points, 560-point k-mesh for the density of states): 53 s on 16 vCPUs (Intel Xeon)."]}}